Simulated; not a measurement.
{"formula": "CuNb4C2S4", "space_group": "P3m1", "property": "plasma frequency and Fermi velocity", "method": {"name": "r²SCAN+rVV10", "program": "The DFT code and BoltzTraP2 26.3.1", "known_error": "In our tests on 28 metals, its plasma frequencies missed the measured ones by 13% in the median and were mostly too high, most of all in the magnets Fe and FeSn, at 1.7 and 2.6 times the measured."}, "notes": ["BoltzTraP2 interpolated the bands from 1057 irreducible k-points. The sums over the Fermi surface are at 300 K, without spin–orbit coupling. The plasma frequency is Drude's, unscreened. All electrons are taken to have one mean free path λ, which isn't calculated. Correlations that make electrons heavier are left out."], "values": {"plasma_frequency_eV": 3.43, "rms_fermi_velocity_1e5_m_per_s": 4.94, "resistivity_times_mean_free_path_1e-16_ohm_m2": 21.4, "lowest_plasma_frequency_eV": 0.73, "highest_plasma_frequency_eV": 4.17, "resistivity_times_mean_free_path_along_best_axis_1e-16_ohm_m2": 14.5, "resistivity_times_mean_free_path_along_worst_axis_1e-16_ohm_m2": 387}, "structure": {"cell": {"a": 3.312, "c": 17.659}, "sites": [["Cu", "1a", 0, 0, 0], ["Nb", "1a", 0, 0, 0.1705], ["Nb", "1a", 0, 0, 0.6527], ["Nb", "1b", "1/3", "2/3", 0.3008], ["Nb", "1b", "1/3", "2/3", 0.7846], ["C", "1c", "2/3", "1/3", 0.234], ["C", "1c", "2/3", "1/3", 0.7194], ["S", "1a", 0, 0, 0.3912], ["S", "1a", 0, 0, 0.8773], ["S", "1b", "1/3", "2/3", 0.0718], ["S", "1b", "1/3", "2/3", 0.562]], "relaxed_in": "r²SCAN+rVV10", "starting_structure": "a calculated one from the Materials Project"}, "ground_state": {"method": "r²SCAN+rVV10", "program": "dft", "energy_above_hull_meV_per_atom": 35, "magnetic_order": "none"}, "notes_on_the_results": {"notes": ["The plasma frequency is 4.17 eV in the ab plane and 0.73 along c, with a root mean square of 3.43. On their own k-mesh, these sums have 0.28 states per eV and atom at the Fermi level.", "The resistivity times λ is 14.5 × 10⁻¹⁶ Ω m² in the ab plane and 387 along c, with a harmonic mean of 21.4."]}, "run_times": {"this_property": ["r²SCAN+rVV10 single point with band energies, 7 runs (11 atoms, 288 k-points): from 8 s (bands at 54 k-points) to 34 s (bands at 1,057 k-points) on 16 vCPUs (AMD EPYC), summing to 2.5 min.", "BoltzTraP2, band interpolation and Boltzmann transport, 4 runs (11 atoms, 6 bands): from 6 s (54 irreducible k-points) to 13 s (1,057 irreducible k-points) on 4 vCPUs (AMD EPYC), summing to 33 s.", "Together these used 41 vCPU-minutes."]}}